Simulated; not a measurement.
{"formula": "ZrFe4As2", "space_group": "P4_2/mnm", "property": "Bader charges", "method": {"name": "r²SCAN, with Bader's analysis of the density", "program": "our DFT code", "known_error": "In our tests on over 100 crystals, our DFT code's and VASP's mean charges of an element differed by 0.01 e in the median, and by about 0.3 e at most, in perchlorates, where our DFT code's match a calculation with all the electrons."}, "notes": ["A Bader charge is not an oxidation state: in a salt it's usually smaller, and in an alloy it also counts how the atoms share the space.", "Our own script averages the atoms' charges, and gives any maximum of the density on a bond between two like atoms of a non-metal or metalloid to those atoms.", "Electrons between the atoms, as in an electride, count as an atom's unless the density has a maximum there.", "The remaining notes are on the crystal's structure and ground state.", "r²SCAN puts the magnetic metals Cr, Fe and Co too low in energy beside many of their compounds, so one that has been made can seem unstable, most of all where that element is among its competing phases.", "r²SCAN can give a metal moments that are too large, or that the real one lacks, and can choose the wrong order."], "values": {"mean_charges_e": {"Zr": 1.61, "Fe": 0.19, "As": -1.18}, "mean_basin_volumes_Å3": {"Zr": 14.5, "Fe": 11.8, "As": 18.6}}, "structure": {"cell": {"a": 7.187, "c": 3.824}, "sites": [["Zr", "2a", 0, 0, 0], ["Fe", "8i", 0.1499, 0.5935, 0], ["As", "4f", 0.2906, 0.2906, 0]], "relaxed_in": "r²SCAN", "starting_structure": "a calculated one, made by putting other elements into a structure from the Materials Project or the Crystallography Open Database and relaxing it with the learned potential PET-OMat"}, "ground_state": {"method": "r²SCAN", "program": "our DFT code", "energy_above_hull_meV_per_atom": 71, "magnetic_order": "ferromagnetic"}, "run_times": {"this_property": ["Our DFT code, r²SCAN single point with Bader charges (14 atoms, 448 k-points, spin-polarised): 35 s on 16 vCPUs (AMD EPYC)."]}}